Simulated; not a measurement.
{"formula": "Mg3HgO4", "space_group": "Cmmm", "property": "point defect", "of": {"defect": "Li on Mg's site", "site": ["Mg", "4f", 0.25, 0.25, 0.5]}, "method": {"name": "HSE06 supercell at one k-point, with the atoms held where r²SCAN left them after a search in PBEsol, and corrected for its size", "program": "VASP 6.6.1, with our DFT code for the band gap and the permittivities, and pydefect 0.10.1 for the correction", "known_error": "Only two deep acceptors' levels were checked, which were 0.06 and 0.13 eV deeper than measured; it binds localised holes less deeply than our study in r²SCAN, by up to 2 eV in the widest gaps."}, "notes": ["Charges from +1 to −1 were calculated, in a supercell of 96 atoms whose images lie 10.8 Å apart. There, at one mean-value k-point, away from Γ, VASP relaxed eleven defect structures with PBEsol, and then, with r²SCAN, the best at each charge that the defect held. A relaxation stops, often at its first step in the second functional, once it is predicted to gain under 4 meV more in the first or 8 meV in the second, and that gain is counted. One that runs out of steps may have up to 50 meV left. The size correction (after Kumagai and Oba) uses a static permittivity of 18 to 22 by axis. Of two sites it is on the one that is lowest at a charge of −1, by 0.65 eV in PBEsol. Its other charges were started only there, and on another site its levels may differ.", "Only the nearest neighbours are listed, so longer bonds may be left out.", "The remaining notes are on the crystal's structure and ground state.", "The gap in r²SCAN is typically 20 to 30% too narrow, by our tests."], "caution": "Some of these results are doubtful; see the notes after them.", "values": {"host_band_gap_eV": 2.15, "stable_charges": [0, -1], "further_charges_may_be_stable": true, "transition_levels": [{"charges": "0/-1", "above_valence_band_eV": null, "below_conduction_band_eV": null}]}, "structure": {"cell": {"a": 6.297, "b": 8.805, "c": 3.1}, "sites": [["Mg", "2a", 0, 0, 0], ["Mg", "4f", 0.25, 0.25, 0.5], ["Hg", "2b", 0.5, 0, 0], ["O", "4h", 0.2184, 0, 0.5], ["O", "4i", 0, 0.2371, 0]], "relaxed_in": "r²SCAN", "starting_structure": "a guess, made by putting other elements into a known structure and scaling its cell"}, "ground_state": {"method": "r²SCAN", "program": "our DFT code", "energy_above_hull_meV_per_atom": 171, "magnetic_order": "none"}, "notes_on_the_results": {"notes": ["VASP then ran HSE06 on two of the defect's structures and on the perfect cell, with the atoms held. Those are the states that were stable in r²SCAN or might become so, and the hybrid hasn't tested any other charge. The valence-band top is the perfect cell's highest level, moved by r²SCAN's step from its k-point to the true top, and the gap of 2.1 eV is HSE06's by our DFT code. These values leave out spin–orbit coupling, which narrows the ground state's gap by 0.05 eV.", "As the Fermi level rises through the gap, the defect's charge goes from 0 to −1. (0/−1) isn't settled: at a charge of 0, the study in r²SCAN, with self-interaction taken out, traps its hole, and the hybrid binds it less than that study does, and by under 0.6 eV if at all, on a structure from that study. It isn't known whether the defect can turn positive.", "Counting from the valence-band top, the study from r²SCAN's energies, in the same gap, has (0/−1) at 0.53 eV. That study's energy at a charge of 0 isn't plain r²SCAN's, whose self-interaction tends to spread a carrier. The trapped hole's energy is taken from its orbital, as calculated in the same structure without that carrier.", "At a charge of −1, it has 6 O at 2.31 to 2.40 Å, where Mg had 6 O at 2.21 Å.", "With self-interaction taken out, the study in r²SCAN traps a hole 0.53 eV from the valence-band top, at a charge of 0. Methods can differ by half an eV or more on such a carrier, even on one structure.", "These further numbers aren't settled. A state at a charge of 0 isn't counted, since a carrier is bound less than in r²SCAN with its self-interaction taken out. If it is counted, then by HSE06's own states, at 0 and −1, (0/−1) lies 0.15 eV above the valence-band top.", "No starting structure put a second hole into the first one's distortion, so a state with two may lie lower than any here, which would deepen its level or add one."]}, "run_times": {"this_property": ["Our DFT code, r²SCAN single point (8 atoms, 120 k-points): 4 s on 4 vCPUs (AMD EPYC).", "Our DFT code, HSE06 single point with band energies (8 atoms, 225 k-points, bands at 4 k-points): 50 s on 16 vCPUs (AMD EPYC).", "Our DFT code, r²SCAN single point with band energies (8 atoms, 250 k-points, bands at 4 k-points): 4 s on 4 vCPUs (AMD EPYC).", "Our DFT code, r²SCAN DFPT Γ-point phonons, permittivity and Born charges with their ground state (8 atoms, 180 k-points, further k-points of its own for the field's response): 21 s on 16 vCPUs (AMD EPYC).", "pydefect, finite-size charge corrections, 16 runs: 2 to 3 s each on 4 vCPUs (AMD EPYC), summing to 38 s.", "Its runs, timed or not, include those on the perfect crystal, and the semilocal search for the defect's structures."]}}